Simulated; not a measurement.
{"formula": "Na3Tm2ScS6", "space_group": "C2/m", "property": "relaxed structure and formation energy", "method": {"name": "r²SCAN", "program": "our DFT code", "known_error": "On compounds of trivalent lanthanides with 4f in the core in our tests, it missed measured volumes by 1.5% and five formation enthalpies by 0.1 eV per atom on average. Its competing phases and elements may have used any of our builds. Put on one zero, their energies agreed within 0.13 meV per atom in nine of ten, but about one magnetic run in fifty ended in another state."}, "notes": ["A learned potential took the relaxation's first steps, and DFT finished it. No distortion of lower symmetry was looked for, except any that an order of spins or orbitals brings, so the crystal may be unstable against one.", "The hull is built from a list of measured and predicted phases of these elements, in the same method. Most of those were relaxed by a learned potential and then loosely by DFT, which in a few left the potential's cell as it was.", "A label such as Na1 counts that element's sites, in the structure's order.", "The formation energy is relative to bcc Na, hcp Tm (taken without spin, though weak 5d moments would lower that metal by about 25 meV per atom in r²SCAN with 4f frozen), hcp Sc (ferromagnetic in r²SCAN, unlike the real metal; the moments lower that metal by about 40 meV per Sc atom) and orthorhombic S₈.", "Our list of phases has no other structure of this formula, so none was compared.", "Tm is calculated as trivalent, with its 4f electrons held in the core, so their moment and levels are left out. Its PAW file is pslibrary's, regenerated with an added f projector that was set by agreement with VASP.", "Holding 4f in the core leaves false steps in formation energy from one lanthanide to the next. The energy above the hull mostly cancels these steps. A frozen 4f shell overstates the lanthanides' contraction. In our r²SCAN tests against measured cells, insulators' volumes were typically 2% too large with Pr or Nd and 1 to 2% too small with Dy to Tm, against 0.5% too large with Y, La or Lu. Tm's empty 4f level may really lie below the conduction band, and narrow the gap.", "The gap in r²SCAN is usually too narrow, unless a real 4f level lies inside it."], "structure": {"cell": {"a": 6.691, "b": 11.59, "c": 6.958, "beta": 108.71}, "sites": [["Na", "2a", 0, 0, 0], ["Na", "4g", 0, 0.3328, 0], ["Tm", "4h", 0, 0.1666, 0.5], ["Sc", "2d", 0, 0.5, 0.5], ["S", "4i", 0.2496, 0, 0.7221], ["S", "8j", 0.2366, 0.3376, 0.7229]], "relaxed_in": "r²SCAN", "before_relaxation": {"source": "a calculated one from the Alexandria database", "space_group": "C2/m", "cell": {"a": 6.715, "b": 11.633, "c": 7.028, "beta": 108.59}, "sites": [["Na", "2a", 0, 0, 0], ["Na", "4g", 0, 0.3329, 0], ["Tm", "4h", 0, 0.1666, 0.5], ["Sc", "2d", 0, 0.5, 0.5], ["S", "4i", 0.2495, 0, 0.7207], ["S", "8j", 0.236, 0.3378, 0.7215]]}}, "values": {"formation_energy_eV_per_atom": -2.106, "energy_above_hull_meV_per_atom": 4, "band_gap_eV": 2.44, "gap_is_direct": false, "least_direct_gap_eV": 2.87, "density_g_per_cm3": 4.19, "volume_Å3_per_atom": 21.29, "magnetic_order_without_4f_moments": "none", "dimensions_of_bonding": 3, "is_polar": false, "nearest_neighbours_Å": {"Sc–S": 2.62, "Tm–S": 2.69, "Na–S": 2.86}, "neighbours": {"Na1": "6 S (4 at 2.86 and 2 at 2.93 Å) [NaS₆ octahedron, angles 82 to 98°]", "Na2": "6 S (2 at 2.86, 2 at 2.87 and 2 at 2.92 Å) [NaS₆ octahedron, angles 82 to 96°]", "Tm": "6 S (2 at 2.69 and 4 at 2.70 Å) [TmS₆ octahedron, angles 85 to 93°]", "Sc": "6 S at 2.62 Å [ScS₆ octahedron]", "S1": "1 Sc at 2.62 Å, 2 Tm at 2.69 Å and 3 Na (2 at 2.87 and 1 at 2.93 Å)", "S2": "1 Sc at 2.62 Å, 2 Tm at 2.70 Å and 3 Na (2 at 2.86 and 1 at 2.92 Å)"}, "shortest_distances_of_other_pairs_Å": {"Na–Na": 3.86, "Tm–Tm": 3.86, "Tm–Sc": 3.86, "Na–Tm": 3.98, "Na–Sc": 3.98}, "lowest_mixture_of_other_formulas": [{"formula": "NaTmS2", "space_group": "R-3m", "share_of_atoms": 0.667, "formation_energy_eV_per_atom": -2.156, "structure_is_from": "the Materials Project"}, {"formula": "NaScS2", "space_group": "R-3m", "share_of_atoms": 0.333, "formation_energy_eV_per_atom": -2.018, "structure_is_from": "the Materials Project"}], "energy_above_that_mixture_meV_per_atom": 4}, "notes_on_the_results": {"notes": ["Through its 6 S, each Na shares edges with 6 Na, 4 Tm and 2 Sc, and corners with 4 Tm and 2 Sc. Through its 6 S, Tm shares edges with 6 Na, 3 Tm and 3 Sc, and corners with 6 Na. Through its 6 S, Sc shares edges with 6 Na and 6 Tm, and corners with 6 Na.", "No moments survive from a start with parallel spins.", "The band gap is indirect, from Γ to the zone-boundary point k = (0, 1, 0). The least direct gap lies at a point near k = (0, 0.81, 0). Here k is in the reciprocal axes of the conventional cell."]}, "run_times": {"relaxation_and_ground_state": ["The learned potential PET-OMat, first guess at the structure, which DFT may not use (12 atoms): 8 s on 4 vCPUs (AMD EPYC).", "Our DFT code, r²SCAN single point, 2 runs (12 atoms): 25 s (36 k-points, spin-polarised) and 39 s (160 k-points) on 4 vCPUs (Intel Xeon).", "Our DFT code, r²SCAN relaxation (12 atoms, 36 k-points, 5 steps): 18 s on 4 vCPUs (Intel Xeon).", "Our DFT code, r²SCAN single point with band energies (12 atoms, 36 k-points, bands at 68 k-points): 6 s on 16 vCPUs (Intel Xeon).", "Our DFT code, r²SCAN single point with band energies, 2 runs (12 atoms, 36 k-points): 10 s (bands at 10 k-points) and 25 s (bands at 28 k-points) on 4 vCPUs.", "Together these used 9.9 vCPU-minutes."]}}